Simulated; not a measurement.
{"what": "The passage of one Pt atom through monolayer GaS with one S vacancy in the upper face.", "series": ["Metals through monolayer GaS with one S vacancy in the upper face (the metal changes)", "Pt through openings in monolayer GaS (the opening changes)", "Pt through sheets with one chalcogen vacancy in the upper face (the sheet changes)"], "method": "Plane-wave PAW DFT in our DFT code, with a smooth cutoff about 570 eV, Gaussian smearing of 0.01 eV, a dipole correction and a search for lower electronic states at each minimum and top. Structures, and every value that names no other method, are from r²SCAN+rVV10 on Γ alone, at its own lattice constant. The values of HSE06+rVV10, rev-vdW-DF2, RPBE are single points at those structures, and not their own minima or saddles. HSE06's rVV10 has our DFT code's own fitted damping. RPBE has no dispersion. Each value under energies includes the change that r²SCAN+rVV10 gave on a Γ-centred 3×3 k-mesh. The periodic cell is neutral, with one guest, and the sheet free-standing, with no substrate, metal film or field. Energies are static, with no zero-point or thermal terms, and with collinear spin and no spin–orbit coupling.", "search": "The learned potential PET-MAD-S 1.6 proposed the structures: it dropped the atom on up to ten spots of each face (or of one, where they're alike) and put it at 16 random places in the sheet, all within 2.7 Å of the defect's middle, and relaxed 8 ways through, of which 3 had their minima relaxed in DFT. The minima and tops given here were then relaxed in r²SCAN+rVV10, with every atom free and the cell fixed, the tops by a climbing elastic band. The atom was also dropped into the widest channel in r²SCAN+rVV10 itself. The path is the lowest over all those hops, which may be joined through copies by symmetry. Hops that looked far lower than the highest weren't climbed. No path was tried on which the atom stays behind in place of one of the sheet's, so a lower route may exist.", "lab_check": "The barriers are unchecked, as we found no measured one for a metal's passage through a known opening. Against related measurements, mostly on supported sheets or bulk crystals, r²SCAN+rVV10 missed two of our marks. Taking a top under the free atom's energy plus 0.3 eV as passable, it gave 4 of 5 reported outcomes (3 of them inferred with DFT's help), but not the only one that was blocked, Au at bilayer silica. For K on graphene it gave a binding 46% (0.46 eV) stronger, and a height just over 7% lower, than those on graphite, against marks of 25% and 7%. It met our marks on 6 bond lengths in graphene's holes (1.2% off on average; 4 are EXAFS fits of N-doped carbon powders) and on adatoms' sites and magnetism (5 of 6 right, but not Co's site).", "known_errors": "The search can miss a lower path or minimum. A second one, with other random starts and twice the effort, moved 5 of 58 random cases' barriers by over 0.1 eV: one down by 0.4 eV (53%), and four up by 8 to 14%. Another learned potential led DFT to a barrier over 0.1 eV lower in 2 of 27 (by 4 to 5%), and to such a deeper minimum in 1 of 28 (by 7% of its binding). Cells about twice as large moved 10 barriers by 0.05 eV on average (1.5% of their mean, but 45% of the smallest), and their binding energies by up to 7%, though the cases that depend most on the k-mesh weren't among them. In 4 cases VASP, on the same structures, differed by up to 0.02 eV in the barrier (at most 8%) and up to 0.13 eV in the binding energy (29% of that one).", "definitions": "A minimum counts if the guest has pulled none of the sheet's atoms from its place and lies within 3.5 Å of the defect's axis, or else only where no other was found. A landing is the lowest such one that an atom dropped from that side relaxed into, which can lie within the sheet, or at which the proposed paths stopped at over 2.8 Å from the middle on that side, if the way from there has the same top. A barrier is the path's top over that landing, so it leaves out the energy to get away again afterwards. The binding energy is the free atom's and the empty sheet's, less that of the deepest minimum that counts, which needn't lie on the path. A height is over the sheet's middle plane, as that lies about the atom. The solid metal is fcc Pt. An atom is out of its place if it has lost over half of its bonds or, except at a landing, if the guest has taken its site. Such exchanges weren't searched for, and can lie much deeper.", "empty_sheet": {"cell": "Ga32S31", "unstrained_lattice_constant_A": 3.577, "faces_are_alike": false, "widest_straight_channel_radius_to_the_nuclei_A": 1.96, "cell_moment_muB": {"r²SCAN+rVV10": 0.0, "HSE06+rVV10": 0.0, "rev-vdW-DF2": 0.0, "RPBE": 0.0}, "highest_filled_and_lowest_empty_level_from_the_upper_vacuum_eV": {"r²SCAN+rVV10": [-6.12, -4.05], "HSE06+rVV10": [-6.36, -3.89]}, "about": "This is the lowest form that was found from starts near the plain cut. One whose atoms have hopped to other sites could be lower.", "largest_move_as_the_opening_relaxed_A": 0.27}, "free_atom_moment_muB": {"r²SCAN+rVV10": 2.0, "HSE06+rVV10": 2.0, "rev-vdW-DF2": 2.0, "RPBE": 2.0}, "outcome": "A trap lies on the path, out of which the atom has to climb about 4.4 eV in r²SCAN+rVV10, more than the barrier from above.", "energies": {"barrier_from_above_eV": {"r²SCAN+rVV10": 3.85, "HSE06+rVV10": 3.65, "rev-vdW-DF2": 3.41, "RPBE": 3.45}, "barrier_from_below_eV": {"r²SCAN+rVV10": 0.79, "HSE06+rVV10": 0.79, "rev-vdW-DF2": 0.74, "RPBE": 0.81}, "binding_energy_eV": {"r²SCAN+rVV10": 7.37, "HSE06+rVV10": 7.21, "rev-vdW-DF2": 6.89, "RPBE": 6.02}, "top_over_the_free_atom_eV": {"r²SCAN+rVV10": -2.95, "HSE06+rVV10": -2.71, "rev-vdW-DF2": -2.95, "RPBE": -1.89}, "top_over_the_deepest_minimum_eV": {"r²SCAN+rVV10": 4.42, "HSE06+rVV10": 4.51, "rev-vdW-DF2": 3.94, "RPBE": 4.12}, "deepest_minimum_over_the_solid_metal_eV": {"r²SCAN+rVV10": -1.26}, "top_over_the_solid_metal_eV": {"r²SCAN+rVV10": 3.16}, "deepest_minimum_over_an_adatom_on_the_perfect_sheet_eV": {"r²SCAN+rVV10": -3.76, "HSE06+rVV10": -3.85, "rev-vdW-DF2": -3.36, "RPBE": -3.47}, "top_over_an_adatom_on_the_perfect_sheet_eV": {"r²SCAN+rVV10": 0.66, "HSE06+rVV10": 0.66, "rev-vdW-DF2": 0.59, "RPBE": 0.65}}, "landing_from_above": {"nearest_neighbours_A": {"Ga": [2.39, 2.39, 2.39]}, "guest_hirshfeld_moment_muB": 0.0, "guest_bader_charge_e": -0.68, "largest_move_of_a_sheet_atom_A": 0.23, "cell_moment_muB": {"r²SCAN+rVV10": 0.0, "HSE06+rVV10": 0.0, "rev-vdW-DF2": 0.0, "RPBE": 0.0}, "highest_filled_and_lowest_empty_level_from_the_upper_vacuum_eV": {"r²SCAN+rVV10": [-6.39, -3.65], "HSE06+rVV10": [-6.71, -3.57]}}, "landing_from_below": {"nearest_neighbours_A": {"S": [2.27, 2.28], "Ga": [2.31, 2.66]}, "guest_hirshfeld_moment_muB": 0.0, "guest_bader_charge_e": -0.26, "sheet_bonds_opened": ["Ga–S from 2.33 to 3.41 Å", "Ga–S from 2.33 to 3.30 Å"], "largest_move_of_a_sheet_atom_A": 0.74, "cell_moment_muB": {"r²SCAN+rVV10": 0.0, "HSE06+rVV10": 0.0, "rev-vdW-DF2": 0.0, "RPBE": 0.0}, "highest_filled_and_lowest_empty_level_from_the_upper_vacuum_eV": {"r²SCAN+rVV10": [-6.24, -4.35], "HSE06+rVV10": [-6.51, -4.22]}}, "top_of_the_path": {"nearest_neighbours_A": {"Ga": [2.38, 2.38, 2.41], "S": [2.38, 2.45]}, "guest_hirshfeld_moment_muB": 0.0, "guest_bader_charge_e": -0.38, "sheet_bonds_opened": ["Ga–S from 2.33 to 2.88 Å", "Ga–S from 2.33 to 3.32 Å"], "largest_move_of_a_sheet_atom_A": 0.6, "cell_moment_muB": {"r²SCAN+rVV10": 0.0, "HSE06+rVV10": 0.0, "rev-vdW-DF2": 0.0, "RPBE": 0.0}, "highest_filled_and_lowest_empty_level_from_the_upper_vacuum_eV": {"r²SCAN+rVV10": [-6.02, -4.27], "HSE06+rVV10": [-6.31, -4.13]}, "energy_of_bending_the_sheet_alone_eV": 2.53}, "structures": {"about": "Cartesian positions in Å, from r²SCAN+rVV10, of the guest and of 24 of the sheet's atoms about its way.", "cell": [[14.308, 0.0, 0.0], [-7.154, 12.391, 0.0], [0.0, 0.0, 19.0]], "empty": ["Ga -1.56 0.90 1.17", "Ga -1.74 1.00 -1.29", "S 0.00 0.00 -2.47", "S -1.74 2.99 2.26", "S -1.79 3.10 -2.29", "Ga 0.00 -1.80 1.17", "Ga 0.00 -2.01 -1.29", "S 1.72 -3.00 2.26", "S 1.79 -3.10 -2.29", "Ga 1.56 0.90 1.17", "Ga 1.74 1.00 -1.29", "S 3.46 0.01 2.26", "S 3.58 0.00 -2.29", "S 1.74 2.99 2.26", "S 1.79 3.10 -2.29", "Ga -5.32 1.03 1.24", "S -3.46 0.01 2.26", "S -3.58 0.00 -2.29", "Ga -1.77 -5.13 1.24", "Ga -1.78 -5.15 -1.20", "Ga -3.57 -2.06 1.22", "Ga -3.59 -2.07 -1.22", "S -1.72 -3.00 2.26", "S -1.79 -3.10 -2.29"], "landing_from_above": ["Pt 0.00 0.00 2.45", "Ga -1.76 1.02 1.19", "Ga -1.79 1.03 -1.25", "S 0.00 0.00 -2.33", "S -1.78 3.09 2.29", "S -1.79 3.11 -2.30", "Ga 0.00 -2.04 1.19", "Ga 0.00 -2.06 -1.25", "S 1.78 -3.09 2.30", "S 1.80 -3.10 -2.30", "Ga 1.76 1.02 1.19", "Ga 1.79 1.03 -1.25", "S 3.57 0.00 2.29", "S 3.59 0.00 -2.30", "S 1.78 3.09 2.29", "S 1.79 3.11 -2.30", "Ga -5.36 1.03 1.23", "S -3.57 0.00 2.29", "S -3.59 0.00 -2.30", "Ga -1.79 -5.16 1.23", "Ga -1.79 -5.16 -1.21", "Ga -3.57 -2.06 1.22", "Ga -3.58 -2.06 -1.22", "S -1.78 -3.09 2.30", "S -1.80 -3.10 -2.30"], "landing_from_below": ["Pt -1.70 -0.14 -2.64", "Ga -1.36 0.98 1.48", "Ga -1.70 1.40 -0.91", "S 0.55 -0.15 -2.95", "S -1.74 3.12 2.44", "S -1.80 3.25 -2.26", "Ga -0.02 -2.03 0.95", "Ga -0.06 -1.92 -1.54", "S 1.68 -3.01 2.20", "S 1.79 -3.18 -2.27", "Ga 1.46 0.96 1.13", "Ga 1.74 0.99 -1.35", "S 3.38 0.02 2.22", "S 3.65 0.01 -2.24", "S 1.74 3.02 2.25", "S 1.76 3.14 -2.24", "Ga -5.25 1.03 1.22", "S -3.39 0.00 2.25", "S -3.97 -0.21 -2.68", "Ga -1.78 -5.21 1.22", "Ga -1.80 -5.25 -1.22", "Ga -3.55 -2.02 1.09", "Ga -3.63 -2.07 -1.36", "S -1.74 -3.04 2.14", "S -1.83 -3.24 -2.34"], "top_of_the_path": ["Pt -1.88 -1.19 -1.48", "Ga -1.42 1.00 1.34", "Ga -1.50 1.16 -1.14", "S 0.18 0.09 -2.72", "S -1.76 3.11 2.41", "S -1.77 3.09 -2.31", "Ga -0.15 -1.76 0.86", "Ga 0.27 -2.14 -1.80", "S 1.61 -2.99 2.06", "S 2.07 -3.23 -2.42", "Ga 1.47 0.88 1.12", "Ga 1.78 0.99 -1.32", "S 3.39 0.00 2.26", "S 3.64 -0.01 -2.30", "S 1.72 2.99 2.22", "S 1.81 3.13 -2.26", "Ga -5.31 1.06 1.33", "S -3.42 0.08 2.34", "S -3.80 -0.08 -2.37", "Ga -1.79 -5.09 1.12", "Ga -1.73 -5.09 -1.33", "Ga -3.73 -2.02 1.45", "Ga -4.06 -1.99 -0.93", "S -1.76 -2.97 2.15", "S -1.59 -3.28 -2.72"]}, "notes_on_the_results": {"doubts": ["The path crosses the sheet about 3.6 Å from the defect's middle, and so beside the opening."]}, "run_times": ["relaxation with r²SCAN+rVV10 in our DFT code (4 atoms): 8 s on 8 vCPUs (AMD EPYC).", "starting structures, relaxed by the learned potential PET-MAD-S 1.6 (63 atoms): 28 s on 4 vCPUs (AMD EPYC).", "r²SCAN+rVV10 relaxations in our DFT code, with searches for lower electronic states, 26 runs (63 to 64 atoms): 27 to 206 s each on 16 vCPUs (AMD EPYC).", "a search for resting places and paths, by the learned potential PET-MAD-S 1.6 (64 atoms): 706 s on 8 vCPUs (AMD EPYC).", "r²SCAN+rVV10 climbing elastic band in our DFT code, with a search for lower electronic states at its top, 4 runs (64 atoms): 283 to 661 s each on 16 vCPUs (AMD EPYC).", "single points in our DFT code, with searches for lower electronic states, by r²SCAN+rVV10, rev-vdW-DF2, RPBE, 6 runs (1 to 64 atoms): 229 to 503 s each on 16 vCPUs (AMD EPYC, Intel Xeon).", "HSE06+rVV10 single point in our DFT code, started from r²SCAN+rVV10's, with searches for lower electronic states, 6 runs (1 to 64 atoms): 23 to 45 s each on one H200.", "single points in our DFT code, with searches for lower electronic states, by r²SCAN+rVV10 (63 atoms): 31 s on 16 vCPUs (AMD EPYC).", "r²SCAN+rVV10 relaxation of the solid metal in our DFT code (1 atoms): 10 s on 8 vCPUs (AMD EPYC)."]}